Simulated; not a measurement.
{"formula": "LiNb(PO4)2", "space_group": "C2/m", "property": "Bader charges", "method": {"name": "r²SCAN, with Bader's analysis of the density", "program": "our DFT code", "known_error": "In our tests on over 100 crystals, our DFT code's and VASP's mean charges of an element differed by 0.01 e in the median, and by about 0.3 e at most, in perchlorates, where our DFT code's match a calculation with all the electrons."}, "notes": ["Sites are numbered by element in the order of the structure's list, and are given only where an element's atoms differ by 0.05 e or more.", "A Bader charge is not an oxidation state: in a salt it's usually smaller, and in an alloy it also counts how the atoms share the space.", "Our own script averages the atoms' charges, and gives any maximum of the density on a bond between two like atoms of a non-metal or metalloid to those atoms.", "The remaining notes are on the crystal's structure and ground state.", "In a wide-gap oxide of Ti, V, Nb, Ta, Mo or W, the gap in r²SCAN is typically 0 to 15% below the measured edge of absorption, by our tests."], "structure": {"cell": {"a": 8.688, "b": 5.276, "c": 9.185, "beta": 107.2}, "sites": [["Li", "2a", 0, 0, 0], ["Nb", "2c", 0, 0, 0.5], ["P", "4i", 0.2879, 0, 0.3099], ["O", "4i", 0.1864, 0, 0.4242], ["O", "4i", 0.1862, 0, 0.1492], ["O", "8j", 0.1008, 0.2647, 0.6501]], "relaxed_in": "r²SCAN", "starting_structure": "a calculated one from the Alexandria database"}, "values": {"mean_charges_e": {"Li": 0.93, "Nb": 3.03, "P": 3.91, "O": -1.47}, "charges_of_unlike_sites_e": {"O1": -1.42, "O2": -1.58, "O3": -1.44}, "mean_basin_volumes_Å3": {"Li": 4.0, "Nb": 8.8, "P": 2.8, "O": 17.4}}, "ground_state": {"method": "r²SCAN", "program": "our DFT code", "energy_above_hull_meV_per_atom": 46, "magnetic_order": "none"}, "notes_on_the_results": {"notes": ["The basins leave out 21% of the cell, where the density is under 0.001 electrons per bohr³."]}, "run_times": {"this_property": ["Our DFT code, r²SCAN single point with Bader charges (12 atoms, 192 k-points): 29 s on 4 vCPUs (Intel Xeon)."]}}